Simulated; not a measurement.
{"formula": "C32H32N2", "space_group": "P-1", "property": "spin–orbit splittings at the band edges", "method": {"name": "r²SCAN with spin–orbit coupling", "program": "dft", "known_error": "In our tests on 11 semiconductors with no atom heavier than tellurium, r²SCAN's split-off energies were typically 5% under the measured ones (in Carrier and Wei, arXiv:cond-mat/0403409), while its gaps are usually too narrow, and its spin splittings have had only one test against measurement (Sakano et al., arXiv:1205.3005)."}, "notes": ["The bands, and so the gap, were made self-consistent with spin–orbit coupling, with no atom moved.", "The crystal has an inversion, which with time reversal keeps every level twofold, so no band's spins are split.", "Coordinates of k are in the reciprocal axes of the conventional cell.", "The remaining notes are on the crystal's structure and ground state.", "In a crystal of molecules, the gap in r²SCAN+rVV10 was typically 35 to 45% narrower than by G₀W₀ in our tests."], "values": {"r²SCAN_gap_without_the_coupling_eV": 2.57, "r²SCAN_gap_with_the_coupling_eV": 2.57, "valence_top_at": "zone-boundary point k = (0, 0.5, −0.5)", "conduction_bottom_at": "zone-boundary point k = (0.5, −0.5, 0)", "valence_spin_splitting_meV": 0, "valence_spin_splitting_coefficient_α_eV_Å": 0, "conduction_spin_splitting_meV": 0, "conduction_spin_splitting_coefficient_α_eV_Å": 0}, "structure": {"cell": {"a": 7.4, "b": 7.365, "c": 11.28, "alpha": 89.38, "beta": 101.69, "gamma": 112.68}, "sites": [["C", "2i", 0.0048, 0.0777, 0.0425], ["C", "2i", 0.0168, 0.3761, 0.2076], ["C", "2i", 0.1146, 0.3837, 0.7385], ["C", "2i", 0.1352, 0.6907, 0.8994], ["C", "2i", 0.1389, 0.8383, 0.9763], ["C", "2i", 0.1577, 0.1517, 0.1469], ["C", "2i", 0.1639, 0.2963, 0.2268], ["C", "2i", 0.1696, 0.5717, 0.4025], ["C", "2i", 0.2463, 0.002, 0.6183], ["C", "2i", 0.2923, 0.6046, 0.9277], ["C", "2i", 0.2844, 0.0784, 0.5083], ["C", "2i", 0.3176, 0.5206, 0.8122], ["C", "2i", 0.3756, 0.7159, 0.392], ["C", "2i", 0.3963, 0.069, 0.7232], ["C", "2i", 0.4155, 0.7902, 0.2822], ["C", "2i", 0.4723, 0.219, 0.5037], ["H", "2i", 0.0487, 0.2546, 0.7893], ["H", "2i", 0.1316, 0.3282, 0.6537], ["H", "2i", 0.1171, 0.6403, 0.4663], ["H", "2i", 0.1008, 0.8909, 0.6232], ["H", "2i", 0.1837, 0.4411, 0.4447], ["H", "2i", 0.1694, 0.0258, 0.4256], ["H", "2i", 0.2635, 0.8918, 0.0541], ["H", "2i", 0.2763, 0.097, 0.168], ["H", "2i", 0.2479, 0.4867, 0.9894], ["H", "2i", 0.2871, 0.3505, 0.3048], ["H", "2i", 0.2979, 0.736, 0.2009], ["H", "2i", 0.4164, 0.441, 0.833], ["H", "2i", 0.3857, 0.6412, 0.7571], ["H", "2i", 0.365, 0.0116, 0.8091], ["H", "2i", 0.4351, 0.7173, 0.9759], ["H", "2i", 0.5049, 0.2744, 0.4175], ["N", "2i", 0.0174, 0.5107, 0.2921]], "relaxed_in": "r²SCAN+rVV10", "starting_structure": "a measured one from the Crystallography Open Database"}, "ground_state": {"method": "r²SCAN+rVV10", "program": "dft", "energy_above_hull_meV_per_atom": 135, "magnetic_order": "none"}, "notes_on_the_results": {"notes": ["Without the coupling, neither edge is a threefold level that lies clear of the other bands, so no split-off energy is given.", "The remaining notes are on the crystal's structure and ground state.", "Its volume ends 7% smaller than in the measured structure from which it began. The calculation leaves out thermal and zero-point expansion."]}, "run_times": {"this_property": ["r²SCAN single point, 2 runs (66 atoms): 7 s (18 k-points) and 24 s (75 k-points) on 16 vCPUs (Intel Xeon).", "r²SCAN single point with band energies, 2 runs (66 atoms, 18 k-points): 18 s (bands at 45 k-points) and 40 s (bands at 96 k-points) on 16 vCPUs (Intel Xeon).", "r²SCAN+SOC single point with band energies (66 atoms, 18 k-points, with a search for the band edges over many further k-points): 25 s on 16 vCPUs (AMD EPYC).", "Together these used 30 vCPU-minutes."]}}